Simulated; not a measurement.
{"formula": "GaPaV2O8", "space_group": "Cmmm", "property": "relaxed structure and formation energy", "method": {"name": "r²SCAN", "program": "dft", "known_error": "On compounds of Pa to Cm in our tests, with or without rVV10, it missed over 50 measured formation enthalpies by 0.07 to 0.08 eV per atom and 147 volumes by 2.2% on average. Its competing phases and elements may have used any of our builds. Put on one zero, their energies agreed within 0.13 meV per atom in nine of ten, but about one magnetic run in fifty ended in another state."}, "notes": ["A learned potential took the relaxation's first steps, and DFT finished it. No distortion of lower symmetry was looked for, except any that an order of spins or orbitals brings, so the crystal may be unstable against one.", "The values with spin–orbit coupling rest on a further run, with no atom moved and the spins started along c. All the others leave it out. With Pa to Cm we haven't tested the coupling's effect on the formation energy against measurement, and it can differ much between functionals and between programs.", "The hull is built from a list of measured and predicted phases of these elements, in the same method. Most of those were relaxed by a learned potential and then loosely by DFT, which in a few left the potential's cell as it was.", "In our tests the cohesive energies of 22 transition metals missed by 0.4 eV per atom on average, and a compound carries its elements' errors in proportion.", "In our tests the cohesive energies of Th to Cm missed by up to 1 eV per atom.", "A label such as O1 counts that element's sites, in the structure's order.", "Our list of phases has no other structure of this formula, so none was compared.", "Few compounds of Pa have been made, so a missing competing phase is likelier than usual.", "Protactinium has no stable isotope, so this crystal is radioactive.", "Its gap is called direct or indirect in the zone of the magnetic cell, which is twice as large as the crystal's primitive cell and folds its bands.", "r²SCAN can choose the wrong magnetic order, or give one to a crystal that really has none."], "caution": "Some of these results are doubtful; see the notes after them.", "values": {"formation_energy_eV_per_atom": -2.771, "energy_above_hull_meV_per_atom": 105, "cohesive_energy_eV_per_atom": 6.21, "band_gap_eV": 0.85, "gap_is_direct": false, "least_direct_gap_eV": 0.87, "density_g_per_cm3": 6.57, "volume_Å3_per_atom": 11.17, "magnetic_order": "antiferromagnetic", "kind_of_order_is_decided_in_this_method": true, "net_moment_μB_per_formula_unit": 0.0, "formation_energy_with_spin_orbit_eV_per_atom": -2.781, "band_gap_with_spin_orbit_eV": 0.85, "dimensions_of_bonding": 3, "is_polar": false, "nearest_neighbours_Å": {"V–O": 1.85, "Ga–O": 1.98, "Pa–O": 2.08}, "neighbours": {"Ga": "6 O (4 at 1.98 and 2 at 2.01 Å) [GaO₆ octahedron, angles 87 to 93°]", "Pa": "6 O (2 at 2.08 and 4 at 2.20 Å) [PaO₆ octahedron, angles 76 to 104°]", "V": "6 O (2 at 1.85, 2 at 1.91 and 2 at 2.13 Å) [VO₆ octahedron, uneven bonds, angles 69 to 103°]", "O1": "2 V at 1.91 Å and 1 Ga at 2.01 Å", "O2": "1 Pa at 2.08 Å and 2 V at 2.13 Å", "O3": "1 V at 1.85 Å, 1 Ga at 1.98 Å and 1 Pa at 2.20 Å"}, "shortest_distances_of_other_pairs_Å": {"V–V": 2.83, "Ga–Pa": 3.17, "Ga–V": 3.51, "Pa–V": 3.66}, "lowest_mixture_of_other_formulas": [{"formula": "VO2", "space_group": "C2/m", "share_of_atoms": 0.5, "formation_energy_eV_per_atom": -2.638, "structure_is_from": "our own calculations"}, {"formula": "Pa2O5", "space_group": "R-3m", "share_of_atoms": 0.292, "formation_energy_eV_per_atom": -3.848, "structure_is_from": "our own calculations"}, {"formula": "Ga2O3", "space_group": "C2/m", "share_of_atoms": 0.208, "formation_energy_eV_per_atom": -2.087, "structure_is_from": "the Materials Project"}], "energy_above_that_mixture_meV_per_atom": 105}, "structure": {"cell": {"a": 6.424, "b": 6.58, "c": 6.342}, "sites": [["Ga", "2a", 0, 0, 0], ["Pa", "2d", 0, 0, 0.5], ["V", "4l", 0, 0.5, 0.2233], ["O", "4i", 0, 0.3054, 0], ["O", "4j", 0, 0.3168, 0.5], ["O", "8o", 0.2113, 0, 0.2262]], "relaxed_in": "r²SCAN", "before_relaxation": {"source": "a calculated one from the Alexandria database", "space_group": "Cmmm", "cell": {"a": 6.549, "b": 6.68, "c": 6.394}, "sites": [["Ga", "2a", 0, 0, 0], ["Pa", "2d", 0, 0, 0.5], ["V", "4l", 0, 0.5, 0.2304], ["O", "4i", 0, 0.3092, 0], ["O", "4j", 0, 0.3171, 0.5], ["O", "8o", 0.2086, 0, 0.2303]]}}, "notes_on_the_results": {"notes": ["Through its 6 O, Ga shares edges with 2 Pa, and corners with 8 V. Through its 6 O, Pa shares edges with 2 Ga, and corners with 8 V. Through its 6 O, V shares edges with 2 V, and corners with 4 Ga and 4 Pa.", "The formation energy is relative to α-Ga, tetragonal Pa, bcc V and O₂ molecules.", "Without a U, the gap in r²SCAN of a compound with moments on an open d shell can be several times too narrow."]}, "run_times": {"relaxation_and_ground_state": ["The learned potential PET-OMat, first guess at the structure, which DFT may not use (12 atoms): 10 s on 4 vCPUs (AMD EPYC).", "r²SCAN single point, 8 runs (12 atoms): from 13 s (72 k-points, spin-polarised) to 39 s (192 k-points, spin-polarised, light settings) on 4 vCPUs (Intel Xeon), summing to 4.2 min.", "r²SCAN single point, 11 runs (24 atoms, spin-polarised): from 11 s (75 k-points, light settings) to 26 s (96 k-points, light settings) on 16 vCPUs, summing to 3.1 min.", "r²SCAN relaxation, 2 runs (spin-polarised): 23 s (24 atoms, 100 k-points, 6 steps) and 31 s (12 atoms, 150 k-points, 7 steps) on 16 vCPUs (Intel Xeon).", "r²SCAN relaxation (12 atoms, 150 k-points, 9 steps): 62 s on 4 vCPUs (Intel Xeon).", "r²SCAN single point with band energies, 3 runs (24 atoms, spin-polarised): from 17 s (50 k-points, bands at 14 k-points) to 34 s (128 k-points, bands at 102 k-points) on 16 vCPUs (Intel Xeon), summing to 77 s.", "r²SCAN+SOC single point with band energies (24 atoms, 50 k-points, bands at 14 k-points): 43 s on 16 vCPUs (Intel Xeon).", "Together these used 2.0 vCPU-hours."]}}